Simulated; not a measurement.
{"formula": "PuBrF", "space_group": "P4/nmm", "property": "band gap", "method": {"name": "HSE06, without phonons or spin–orbit coupling", "program": "dft", "known_error": "We have no test on such magnets, and in our tests on four magnetic dioxides of actinides HSE06 missed the measured gap by 0.3 eV on average."}, "notes": ["Whether the gap is direct is judged in the zone of the magnetic cell, which is twice as large as the crystal's primitive cell and folds its bands.", "HSE06 with spin–orbit coupling isn't set up here for magnets.", "Spin–orbit coupling, which is left out, splits a partly filled f shell, and may change this gap markedly.", "The remaining notes are on the crystal's structure and ground state.", "A partly filled 5f shell has several states in r²SCAN, and a calculation can end in one that is up to 0.1 eV per atom above the lowest, with another gap and another ranking of the magnetic orders. In our tests, r²SCAN's volumes for metals with moments on plutonium ran from 6% too small to 10% too large.", "The ground state's moments on plutonium are the spins alone, without the orbital moments that spin–orbit coupling brings. The real moments on plutonium, and their order, may be quite different, and in many such metals they vanish.", "DFT can miss strong correlation in the 5f bands of plutonium, so the real states at the Fermi level may be quite different.", "Without a U, r²SCAN can turn an insulating oxide or halide with moments into a metal.", "r²SCAN can give a metal moments that are too large, or that the real one lacks, and can choose the wrong order."], "caution": "The crystal's structure or ground state is in some doubt; see the notes after the results.", "structure": {"origin_choice": 2, "cell": {"a": 4.17, "c": 7.323}, "sites": [["Pu", "2c", 0.25, 0.25, 0.2017], ["Br", "2c", 0.25, 0.25, 0.6477], ["F", "2a", 0.75, 0.25, 0]], "relaxed_in": "r²SCAN", "starting_structure": "a calculated one from the Alexandria database"}, "values": {"band_gap_eV": 0.55, "gap_type": "direct", "least_direct_gap_eV": 0.55, "band_gap_with_spin_orbit_eV": null}, "ground_state": {"method": "r²SCAN", "program": "dft", "energy_above_hull_meV_per_atom": 5, "band_gap_eV": 0.0, "band_gap_with_spin_orbit_eV": 0.0, "magnetic_order": "antiferromagnetic", "kind_of_order_is_decided_in_this_method": false}, "notes_on_the_results": {"notes": ["The structure was relaxed as a metal's, since r²SCAN leaves it no gap.", "The remaining notes are on the crystal's structure and ground state.", "One compound that might be among its lowest competing phases, Pu₃Br₇ (from Alexandria, space group P6_3mc, with 20 atoms in its primitive cell), went uncalculated, so the energy above the hull may be too low.", "The magnetic order is undecided, since the lowest states are too close to rank with confidence.", "Spin–orbit coupling takes the ground state's density of states at the Fermi level from 0.69 to 0.00 per eV per atom. So large a change may come from a sharp peak, and is then unreliable."]}, "run_times": {"this_property": ["HSE06 single point with band energies, 2 runs (12 atoms, 98 k-points, spin-polarised): 9.1 min (bands at 6 k-points) and 13 min (bands at 5 k-points) on 16 vCPUs (Intel Xeon).", "HSE06 single point with band energies (12 atoms, 98 k-points, bands at 6 k-points, spin-polarised): 5.2 min on 32 vCPUs (Intel Xeon).", "PBEsol+U single point, 2 runs (12 atoms, 16 k-points, spin-polarised): 13 to 14 s each on 4 vCPUs (Intel Xeon).", "PBEsol+U search for the lowest filling of the orbitals (12 atoms, 16 k-points, spin-polarised, light settings): 13 s on 4 vCPUs (Intel Xeon).", "Together these used 8.7 vCPU-hours."]}}